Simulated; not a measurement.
{"formula": "SrMgGa2Al2", "space_group": "P-3m1", "property": "optical response and colour of a metal", "method": {"name": "r²SCAN", "program": "dft", "known_error": "In our tests on 21 metals, its reflectance near 633 nm missed the measured one by 4 percentage points in the median, but by 19 to 28 in copper, TiN and AuAl₂, and in an earlier test by 38 in VN."}, "notes": ["The spectrum is that of independent particles, without local fields or spin–orbit coupling. The free electrons' damping isn't calculated, but taken as 0.1 eV. The transitions between bands are smeared by 0.1 eV, and their lifetimes, which would smooth peaks and dips, are left out.", "A reflectance is a flat surface's at normal incidence, and the colour is that of its mirror reflection in daylight. They and ε are means over polarisations. The film is free-standing and has that mean ε, and the sunlight is AM1.5G. The sphere is far smaller than the wavelength, and a value for a range is a mean over photon energy.", "The lowest plasmon is taken as the first energy at which ε₁ rises through zero with an ε₂ under 2, or under 5 if that zero is sharp. The strongest peak of energy loss can lie far higher. Over 8 eV ε₁ often grazes zero, so the plasmon can be many eV wide, and another zero could have counted. Its energy hasn't been tested against measurement."], "structure": {"cell": {"a": 4.524, "c": 7.309}, "sites": [["Sr", "1a", 0, 0, 0], ["Mg", "1b", 0, 0, 0.5], ["Ga", "2d", "1/3", "2/3", 0.2923], ["Al", "2d", "1/3", "2/3", 0.6854]], "relaxed_in": "r²SCAN", "starting_structure": "a calculated one from the Alexandria database"}, "values": {"unscreened_plasma_energy_of_free_electrons_eV": 6.1, "least_unscreened_plasma_energy_over_polarisations_eV": 4.36, "polarisation_of_plasmon_and_onset": "across c", "lowest_plasmon_eV": 12.77, "interband_onset_eV": null, "reflectance_percent": {"450 nm": 64, "550 nm": 60, "633 nm": 61, "650 nm": 62}, "permittivity_at_633_nm": {"ε1": -6.8, "ε2": 24}, "interband_ε2": {"0.5 eV": 56, "0.75 eV": 24, "1 eV": 18, "1.25 eV": 17, "1.5 eV": 21, "2 eV": 23, "3 eV": 13, "5 eV": 7.2}, "plasmonic_quality_−ε1/ε2_at_633_nm": 0.29, "colour_CIELAB": {"L*": 82, "a*": 0, "b*": -3, "C*": 3}, "sunlight_absorbed_by_an_opaque_piece_percent": 34, "daylight_through_a_10_nm_film_percent": 19, "width_of_hyperbolic_range_eV": 0.0, "absorption_of_a_small_sphere_in_water_um2_per_um3": {"400 to 700 nm": 12, "700 to 1350 nm": 5.4}, "mean_interband_ε2_from_800_to_2500_nm": 23}, "ground_state": {"method": "r²SCAN", "program": "dft", "energy_above_hull_meV_per_atom": 81, "magnetic_order": "none"}, "notes_on_the_results": {"notes": ["The free electrons' plasma energy is 6.10 eV (6.8 across c and 4.4 along c). The plasmon is given for light polarised across c, where the crystal conducts best. With the transitions between bands, the lowest plasmon lies at 12.77 eV, where that polarisation's ε₁ rises through zero and ε₂, with the free electrons' part, is 0.13.", "Up to 8 eV, the mean ε₂ of the transitions between bands has a local peak of 27 at 1.8 eV. For light polarised across c, the ε₂ of the transitions between bands is already over 1 at 0.3 eV, the lowest energy that is looked at, so no onset is given. A clear window, in which it stays under 1 just above the plasmon, is looked for only where the plasmon lies under 5 eV.", "At 633 nm, by axis, ε is −9.5 + 27i across c and −1.4 + 17i along c. Depending on the polarisation, it reflects 65% across c and 53% along c, a contrast of 13 points by the unrounded values.", "The absorption of a small sphere of it in water has no strong, clear peak between 0.5 and 5 eV, but rises to 73 μm² per μm³ by 5 eV. The sphere's plasmon needs ε₁ near −3.5 and a small ε₂.", "From 2.08 eV to 3.01 eV, ε₁ is negative for one polarisation and positive for another, and that is the widest of several such stretches. But to count as hyperbolic it has to be larger in size than ε₂ in both, and no such range is 0.05 eV wide. Within that stretch it comes nearest at 2.28 eV, where ε is −13 + 25i across c and 5.1 + 15i along c."]}, "run_times": {"this_property": ["r²SCAN single point with independent-particle optics (6 atoms, 576 k-points, 70 bands, k·p interpolation between the k-points): 43 s on 4 vCPUs (AMD EPYC)."]}}